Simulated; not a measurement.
{"formula": "YIr2In7", "space_group": "I4/mmm", "property": "Mössbauer parameters", "of": {"nucleus": "193Ir"}, "method": {"name": "r²SCAN", "program": "dft", "known_error": "These runs use's own PAW data, which differ from the ground state's."}, "notes": ["Spin–orbit coupling is left out, which can move the gradients at and beside Ir and In. In our tests it moved some heavy elements' by next to nothing, and Bi's in Bi₂Se₃ by over half."], "values": {"sites": {"Ir": {"isomer_shift_mm_per_s": -0.18, "quadrupole_splitting_mm_per_s": -0.65, "Vzz_1e21_V_per_m2": -4.22, "asymmetry": 0, "Vzz_axis": "along c"}}}, "structure": {"cell": {"a": 4.562, "c": 21.715}, "sites": [["Y", "2a", 0, 0, 0], ["Ir", "4e", 0, 0, 0.1728], ["In", "2b", 0, 0, 0.5], ["In", "4d", 0, 0.5, 0.25], ["In", "8g", 0, 0.5, 0.1078]], "relaxed_in": "r²SCAN", "starting_structure": "a calculated one, made by putting other elements into a structure from the Materials Project or the Crystallography Open Database and relaxing it with the learned potential PET-OMat"}, "ground_state": {"method": "r²SCAN", "program": "dft", "energy_above_hull_meV_per_atom": 12, "magnetic_order": "none"}, "notes_on_the_results": {"notes": ["The parameters are for atoms at rest. Velocities are for the γ ray of 73 keV. The splitting has the sign of eQVzz, for the ground level's tabulated quadrupole moment Q of +751 mb (Stone, IAEA, INDC(NDS)-0833, 2021).", "At Ir, a coarser mesh of k-points changes the quadrupole splitting by 0.04 mm/s.", "By Löwdin's projections in the DFT code, Ir's d orbitals hold 8.27 electrons, and dxy + dx²−y² − (dxz + dyz)/2 − dz² is −0.01, with z along the axis of Vzz. These counts move charge from anions to cations, so they compare only between sites with like neighbours, and to about 0.03 electron. A positive imbalance makes Vzz more positive, but uneven p orbitals, which aren't counted, often outweigh it.", "The isomer shift is against Ir metal, from the density at the nucleus by a straight line that is fitted to the measured shifts of 7 sites. So few sites make the known error itself unsure, and five of them are complex ions, which we calculated in salts of our own choice."]}, "run_times": {"this_property": ["r²SCAN single point with electric field gradients (10 atoms, 1,944 k-points): 38 s on 4 vCPUs (Intel Xeon).", "r²SCAN single point with electric field gradients on a coarser k-mesh as a check (10 atoms, 800 k-points): 22 s on 4 vCPUs (Intel Xeon).", "r²SCAN single point (10 atoms, 512 k-points): 25 s on 4 vCPUs (AMD EPYC).", "Together these used 5.7 vCPU-minutes."]}}